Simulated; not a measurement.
{"formula": "WMoTe2Se2", "space_group": "P-6m2", "property": "a calculation that gave no result", "of": {"calculation": "the study of a defect in HSE06", "settings": {"put": "Re", "on": "Mo"}}, "method": {"name": "the study of a defect in HSE06, for the crystal as relaxed in r²SCAN+rVV10", "program": "VASP 6.6.1"}, "notes": ["The remaining notes are on the crystal's structure and ground state.", "Without spin–orbit coupling, a narrow gap in r²SCAN+rVV10 of a compound of Sb, Te, Hg or Tl can be too wide as well as too narrow.", "With spin–orbit coupling a gap in r²SCAN+rVV10 is usually too narrow, so it needn't be nearer the real one than the gap without."], "structure": {"cell": {"a": 3.412, "c": 13.708}, "sites": [["W", "1a", 0, 0, 0], ["Mo", "1d", "1/3", "2/3", 0.5], ["Te", "2g", 0, 0, 0.3655], ["Se", "2h", "1/3", "2/3", 0.1187]], "relaxed_in": "r²SCAN+rVV10", "starting_structure": "a calculated one from the Alexandria database"}, "ground_state": {"method": "r²SCAN+rVV10", "program": "our DFT code", "energy_above_hull_meV_per_atom": 35, "magnetic_order": "none"}, "notes_on_the_results": {"notes": ["Not enough of the hybrid's runs finished soundly to give an energy."]}, "run_times": {"this_calculation": ["Our DFT code, r²SCAN single point, 2 runs (6 atoms): 8 s (98 k-points) and 11 s (363 k-points) on 4 vCPUs (AMD EPYC).", "Our DFT code, r²SCAN single point with band energies, 2 runs (6 atoms, 243 k-points): 10 s (bands at 18 k-points) and 21 s (bands at 98 k-points) on 4 vCPUs (AMD EPYC).", "Our DFT code, HSE06 single point with band energies (6 atoms, 128 k-points, bands at 3 k-points): 1.7 min on 16 vCPUs (Intel Xeon).", "Our DFT code, HSE06 single point (6 atoms, 128 k-points): 29 s on 16 vCPUs (AMD EPYC).", "Our DFT code, r²SCAN single point with band energies (6 atoms, 243 k-points, bands at 4 k-points): 10 s on 4 vCPUs (Intel Xeon).", "Our DFT code, r²SCAN DFPT Γ-point phonons, permittivity and Born charges with their ground state (6 atoms, 363 k-points, further k-points of its own for the field's response): 38 s on 16 vCPUs (AMD EPYC).", "pydefect, finite-size charge corrections, 11 runs: 2 to 4 s each on 4 vCPUs (AMD EPYC), summing to 31 s."]}}